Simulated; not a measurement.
{"material": "amorphous C₆₄H₂₆B₁₀ at 2.076 g/cm³", "family": "covalent amorphous films", "design": {"base": "C", "second": "H", "second_percent": 26, "third": "B", "third_percent": 10, "fourth": null, "fourth_percent": 0, "packing": 75}, "nominal_atomic_percent": {"B": 10.0, "C": 64.0, "H": 26.0}, "method": "One cell of this glass, which learned potentials quenched from the melt and DFT then relaxed. One cell's values scatter about the glass's. Springs hindered gas molecules from forming while it was hot, and where there is Si they also hinder any O from bonding to C or H. The density is an input. So fast a quench leaves far more dangling bonds than a real film has, and the composition may really crystallise or unmix. VASP then calculated the cells in r²SCAN+rVV10 at one k-point, without spin. A learned potential proposes how the ions follow a strain or a field, and directions in which it slides are pinned. That can leave one cell's modulus a fifth too high. The moduli are Voigt's averages, an upper bound. Neighbours are counted within 0.4 Å of the sum of their covalent radii but not across four-membered rings, and their means are over the atoms other than hydrogen. The mean bond length averages each kind of bond's median, and leaves out bonds to hydrogen. The formation energy is from the elements' crystals and molecules, with no correction. The electrons' responses are plain r²SCAN's. The spectrum is of independent electrons on a finer mesh, with the empty bands raised by HSE06's shift. The index is at 633 nm, from ε∞ in a finite field, with that spectrum's dispersion.", "check_against_measurements": {"summary": "Against measurements on deposited films, at their measured densities, this method's mean error, and its root-mean-square error in a change, were: Young's modulus 15% high and 31% (9 cases, and 4 with no value); index 31% high and 76% (10 cases, and 7 with no value); dielectric constant κ 4% low and 23% (13 cases, and 1 with no value). Over amorphous materials of all sorts, they were 1% high and 2% for 50 bond lengths, and 1% high and 13% for 53 coordination numbers. The index did no better than predicting no change. No formation energy or thermal conductivity was compared.", "properties": {"Young's modulus": {"bar": "missed, with an error in a change of 31%, against a bar of 22% and 143% for predicting no change", "least_change_taken_as_resolved": "37%"}, "dielectric constant κ": {"bar": "missed, with an error in a change of 23%, against a bar of 15% and 40% for predicting no change", "least_change_taken_as_resolved": "27%"}, "mean bond length": {"bar": "missed, with an error in a change of 2.7% among films, against a bar of 2% and 22% for predicting no change", "least_change_taken_as_resolved": "4%"}, "mean coordination number": {"bar": "missed, with an error in a change of 13% (15% among films), against a bar of 10% and 69% for predicting no change", "least_change_taken_as_resolved": "17%"}}, "failed": {"refractive index": "an error in a change of 76%, against a bar of 3.5% and 18% for predicting no change"}}, "atoms_in_the_cell": {"B": 12, "C": 79, "H": 32}, "density_g_per_cm3": 2.076, "youngs_modulus_gpa": 218.482, "mean_coordination": 3.363, "mean_bond_length_angstrom": 1.524, "formation_energy_ev_per_atom": 0.309, "pressure_gpa": 0.692, "bulk_modulus_gpa": 137.566, "shear_modulus_gpa": 88.433, "hse06_gap_between_levels_at_gamma_ev": 0.429, "failures": ["It gave no response to a field. Its gap in r²SCAN is under 0.25 eV, which is too narrow for a finite field."], "structure_from_the_learned_potential": {"cubic_cell_side_angstrom": 9.614, "positions_angstrom": {"B": [[8.957, 1.612, 0.083], [8.331, 0.165, 4.505], [0.152, 3.371, 1.785], [2.042, 1.24, 8.696], [4.16, 7.695, 0.033], [5.652, 0.5, 3.815], [7.154, 4.055, 4.281], [8.653, 5.359, 7.905], [5.397, 0.452, 1.223], [5.367, 4.05, 9.109], [2.07, 7.646, 5.38], [5.729, 5.468, 1.768]], "C": [[0.659, 8.128, 4.956], [8.366, 5.535, 1.697], [3.462, 8.322, 4.927], [8.747, 6.516, 0.759], [6.409, 1.848, 3.369], [2.272, 6.179, 5.835], [4.034, 8.839, 8.492], [5.421, 2.084, 1.259], [7.814, 8.456, 5.201], [1.454, 3.937, 2.661], [4.23, 7.173, 3.949], [7.684, 2.341, 9.312], [5.035, 4.33, 7.598], [8.206, 5.174, 4.23], [4.738, 8.512, 7.201], [5.174, 2.619, 0.022], [9.182, 5.149, 6.46], [1.86, 5.024, 1.649], [0.21, 7.589, 8.503], [9.187, 9.524, 3.157], [5.743, 2.812, 2.44], [2.858, 0.07, 7.974], [6.552, 8.47, 5.77], [7.782, 3.413, 0.448], [5.642, 0.034, 5.35], [4.964, 0.197, 9.247], [0.384, 3.955, 6.316], [2.978, 7.145, 0.959], [5.567, 4.558, 4.258], [2.6, 2.104, 3.908], [5.698, 4.209, 2.786], [1.432, 4.533, 4.046], [8.972, 7.848, 1.138], [4.804, 5.948, 5.969], [3.033, 5.941, 1.976], [4.944, 9.333, 2.617], [2.205, 5.689, 4.364], [5.907, 7.859, 6.937], [5.945, 6.54, 9.194], [0.597, 9.283, 4.213], [5.82, 5.417, 6.902], [8.777, 5.878, 5.305], [5.284, 1.53, 8.589], [8.89, 8.247, 2.482], [8.915, 7.369, 4.898], [5.658, 7.074, 1.897], [8.19, 1.669, 4.954], [1.972, 2.459, 5.133], [0.47, 2.249, 0.812], [6.315, 6.644, 7.738], [5.045, 7.847, 2.826], [8.454, 4.108, 1.388], [3.071, 6.303, 3.42], [3.633, 4.907, 7.563], [8.345, 5.948, 3.042], [1.147, 3.634, 5.152], [3.453, 0.838, 6.702], [4.264, 9.273, 5.972], [7.312, 0.005, 8.818], [6.214, 9.142, 0.168], [9.324, 6.237, 9.01], [1.771, 1.776, 0.531], [7.323, 2.503, 4.333], [3.507, 5.816, 6.552], [5.022, 5.987, 4.626], [5.783, 7.681, 0.49], [5.762, 5.298, 0.239], [4.724, 3.51, 5.148], [1.5, 2.063, 7.464], [8.796, 0.178, 9.11], [9.596, 8.619, 0.012], [2.334, 2.693, 2.718], [4.401, 1.957, 7.361], [0.612, 3.132, 7.444], [2.663, 1.935, 1.56], [6.861, 1.444, 8.428], [2.226, 1.722, 6.296], [8.683, 7.237, 3.39], [5.124, 3.129, 6.604]], "H": [[7.231, 9.009, 7.926], [3.922, 5.342, 1.736], [6.012, 0.88, 5.935], [7.825, 4.584, 8.229], [2.039, 4.583, 0.666], [2.664, 8.048, 1.507], [3.623, 2.505, 7.91], [2.094, 9.037, 7.517], [3.88, 9.568, 2.735], [7.086, 1.294, 2.673], [6.186, 2.882, 6.551], [2.125, 6.955, 0.308], [7.434, 6.639, 7.703], [3.163, 9.011, 4.15], [1.365, 0.413, 4.293], [3.548, 1.338, 1.58], [2.794, 4.49, 8.105], [1.257, 7.513, 8.215], [0.081, 3.368, 8.359], [1.007, 5.689, 1.573], [3.708, 3.875, 5.143], [7.175, 1.626, 7.393], [1.428, 5.79, 6.379], [4.706, 2.584, 4.595], [9.398, 0.793, 2.563], [0.587, 5.588, 9.191], [0.945, 9.0, 0.369], [3.217, 1.22, 3.924], [9.291, 7.903, 7.601], [6.674, 5.017, 6.369], [8.857, 2.065, 5.704], [9.214, 0.379, 8.101]]}}, "structure_relaxed_by_dft": {"cubic_cell_side_angstrom": 9.614, "positions_angstrom": {"B": [[9.001, 1.625, 0.026], [8.273, 0.151, 4.462], [0.13, 3.311, 1.819], [2.044, 1.245, 8.724], [4.141, 7.776, 0.098], [5.615, 0.519, 3.842], [7.153, 4.047, 4.33], [8.671, 5.381, 7.901], [5.408, 0.459, 1.26], [5.386, 4.072, 9.095], [2.07, 7.679, 5.403], [5.718, 5.486, 1.774]], "C": [[0.653, 8.134, 4.95], [8.362, 5.49, 1.655], [3.444, 8.353, 4.95], [8.745, 6.491, 0.743], [6.388, 1.86, 3.417], [2.264, 6.209, 5.834], [4.023, 8.85, 8.512], [5.481, 2.101, 1.26], [7.784, 8.451, 5.18], [1.437, 3.932, 2.666], [4.191, 7.197, 3.964], [7.729, 2.357, 9.142], [5.025, 4.34, 7.602], [8.202, 5.142, 4.207], [4.718, 8.526, 7.209], [5.25, 2.638, 0.014], [9.168, 5.141, 6.453], [1.859, 5.012, 1.653], [0.236, 7.589, 8.507], [9.185, 9.507, 3.159], [5.753, 2.836, 2.456], [2.847, 0.09, 8.001], [6.538, 8.487, 5.777], [7.797, 3.333, 0.39], [5.628, 0.058, 5.368], [4.968, 0.202, 9.282], [0.359, 3.945, 6.326], [2.958, 7.163, 0.967], [5.572, 4.565, 4.265], [2.615, 2.128, 3.917], [5.656, 4.223, 2.783], [1.439, 4.519, 4.051], [8.971, 7.824, 1.134], [4.813, 5.972, 5.973], [3.021, 5.938, 1.976], [4.925, 9.358, 2.64], [2.189, 5.687, 4.366], [5.873, 7.856, 6.928], [5.928, 6.56, 9.217], [0.674, 9.209, 4.116], [5.827, 5.435, 6.922], [8.75, 5.858, 5.296], [5.314, 1.537, 8.59], [8.861, 8.212, 2.485], [8.881, 7.37, 4.883], [5.643, 7.082, 1.929], [8.181, 1.634, 4.961], [1.953, 2.45, 5.138], [0.459, 2.203, 0.852], [6.305, 6.658, 7.75], [5.012, 7.867, 2.847], [8.458, 4.055, 1.347], [3.061, 6.307, 3.43], [3.615, 4.894, 7.521], [8.342, 5.901, 3.012], [1.12, 3.619, 5.155], [3.434, 0.853, 6.723], [4.236, 9.291, 5.989], [7.321, 9.593, 8.821], [6.227, 9.154, 0.194], [9.343, 6.23, 9.0], [1.769, 1.748, 0.562], [7.308, 2.503, 4.397], [3.507, 5.833, 6.544], [5.026, 5.995, 4.625], [5.776, 7.697, 0.513], [5.742, 5.32, 0.244], [4.734, 3.512, 5.159], [1.5, 2.085, 7.495], [8.808, 0.174, 9.1], [9.609, 8.613, 0.028], [2.339, 2.702, 2.722], [4.401, 1.966, 7.38], [0.622, 3.163, 7.484], [2.699, 1.99, 1.539], [6.87, 1.399, 8.362], [2.208, 1.724, 6.313], [8.664, 7.198, 3.38], [5.131, 3.132, 6.616]], "H": [[7.25, 8.935, 7.958], [3.918, 5.354, 1.747], [5.983, 0.906, 5.961], [7.808, 4.609, 8.164], [2.06, 4.537, 0.686], [2.562, 8.039, 1.514], [3.622, 2.51, 7.924], [2.059, 9.069, 7.559], [3.862, 0.021, 2.733], [7.091, 1.326, 2.724], [6.197, 2.89, 6.578], [2.144, 6.925, 0.277], [7.419, 6.676, 7.75], [3.179, 9.046, 4.16], [1.51, 0.274, 4.102], [3.642, 1.49, 1.496], [2.758, 4.412, 7.982], [1.288, 7.524, 8.227], [0.169, 3.455, 8.423], [0.992, 5.658, 1.541], [3.721, 3.892, 5.153], [7.151, 1.514, 7.306], [1.427, 5.831, 6.397], [4.71, 2.588, 4.595], [9.407, 0.749, 2.524], [0.6, 5.561, 9.173], [0.949, 9.011, 0.399], [3.257, 1.261, 3.937], [9.312, 7.911, 7.608], [6.682, 5.028, 6.393], [8.897, 1.967, 5.71], [9.227, 0.338, 8.082]]}}, "run_times": ["melt and quenches on learned NEPs in LAMMPS, and an anneal on PET-MAD-S 1.6, 6 runs (122 to 123 atoms): 4,081 to 8,553 s each on 4 vCPUs (AMD EPYC, Intel Xeon).", "r²SCAN+rVV10 relaxation in VASP, 6 runs (122 to 123 atoms): 299 to 812 s each on 16 vCPUs (AMD EPYC, Intel Xeon).", "a step, with no result, 4 runs: 35 to 68 s each on 16 vCPUs (AMD EPYC, Intel Xeon).", "r²SCAN+rVV10 elastic constants in VASP, 6 runs (122 to 123 atoms): 442 to 987 s each on 16 vCPUs (AMD EPYC, Intel Xeon).", "HSE06 levels in VASP, 4 runs (122 to 123 atoms): 49 to 76 s each on 16 vCPUs (AMD EPYC, Intel Xeon).", "r²SCAN optical spectrum in VASP, 4 runs (122 to 123 atoms): 230 to 422 s each on 16 vCPUs (AMD EPYC, Intel Xeon)."]}